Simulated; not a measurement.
{"formula": "ZrPdGe", "space_group": "P2_1/m", "property": "relaxed structure and formation energy", "method": {"name": "r²SCAN", "program": "dft", "known_error": "On alloys and other crystals with few anions or none in our tests, it missed measured formation enthalpies by 0.05 eV per atom and volumes by 1.5% on average. Its competing phases and elements may have used any of our builds. Put on one zero, their energies agreed within 0.13 meV per atom in nine of ten, but about one magnetic run in fifty ended in another state."}, "notes": ["A learned potential took the relaxation's first steps, and DFT finished it. No distortion of lower symmetry was looked for, except any that an order of spins or orbitals brings, so the crystal may be unstable against one.", "The hull is built from a list of measured and predicted phases of these elements, in the same method. Most of those were relaxed by a learned potential and then loosely by DFT, which in a few left the potential's cell as it was.", "In our tests the cohesive energies of 22 transition metals missed by 0.4 eV per atom on average, and a compound carries its elements' errors in proportion.", "The states at the Fermi level are averaged over about 0.1 eV.", "A label such as Zr1 counts that element's sites, in the structure's order.", "The formation energy is relative to ω-Zr (lower in r²SCAN than its usual form), fcc Pd (ferromagnetic in r²SCAN, unlike the real metal; the moments lower that metal by about 10 meV per Pd atom) and diamond Ge."], "caution": "Some of these results are doubtful; see the notes after them.", "values": {"formation_energy_eV_per_atom": -0.947, "energy_above_hull_meV_per_atom": 0, "cohesive_energy_eV_per_atom": 5.5, "band_gap_eV": 0.0, "states_at_fermi_level_per_eV_per_atom": 0.26, "unenhanced_sommerfeld_coefficient_mJ_per_K2_per_mol_of_atoms": 0.61, "density_g_per_cm3": 8.73, "volume_Å3_per_atom": 17.14, "magnetic_order": "none", "dimensions_of_bonding": 3, "is_polar": false, "nearest_neighbours_Å": {"Pd–Ge": 2.52, "Zr–Ge": 2.78}, "neighbours": {"Zr1": "5 Ge (1 at 2.81, 2 at 2.84 and 2 at 2.86 Å), 7 Pd at 2.97 to 3.20 Å and 3 Zr (1 at 3.48, 1 at 3.50 and 1 at 3.52 Å)", "Zr2": "5 Ge (2 at 2.79, 1 at 2.81 and 2 at 2.83 Å), 5 Pd (2 at 3.02, 2 at 3.10 and 1 at 3.22 Å) and 5 Zr (3 at 3.48, 1 at 3.52 and 1 at 3.56 Å)", "Zr3": "5 Ge (1 at 2.78, 2 at 2.81 and 2 at 2.85 Å), 6 Pd (3 at 3.01, 2 at 3.15 and 1 at 3.29 Å) and 4 Zr (2 at 3.46, 1 at 3.50 and 1 at 3.56 Å)", "Pd1": "4 Ge (1 at 2.53, 2 at 2.61 and 1 at 2.62 Å), 3 Pd (1 at 2.84 and 2 at 2.88 Å) and 5 Zr (3 at 3.01 and 2 at 3.08 Å) [distorted cuboctahedron]", "Pd2": "4 Ge (3 at 2.55 and 1 at 2.67 Å), 2 Pd at 2.92 Å and 6 Zr at 2.97 to 3.22 Å [distorted cuboctahedron]", "Pd3": "4 Ge (1 at 2.52, 2 at 2.56 and 1 at 2.57 Å), 1 Pd at 2.84 Å and 7 Zr at 3.02 to 3.29 Å", "Ge1": "5 Pd (2 at 2.56, 2 at 2.61 and 1 at 2.62 Å) and 4 Zr (1 at 2.78 and 3 at 2.81 Å)", "Ge2": "3 Pd (1 at 2.52, 1 at 2.53 and 1 at 2.55 Å) and 6 Zr (2 at 2.83, 2 at 2.84 and 2 at 2.85 Å)", "Ge3": "4 Pd (2 at 2.55, 1 at 2.57 and 1 at 2.67 Å) and 5 Zr (2 at 2.79, 1 at 2.81 and 2 at 2.86 Å)"}, "shortest_distances_of_other_pairs_Å": {"Ge–Ge": 3.8}, "lowest_mixture_of_other_formulas": [{"formula": "ZrGe", "space_group": "Pnma", "share_of_atoms": 0.533, "formation_energy_eV_per_atom": -0.875, "structure_is_from": "the Materials Project"}, {"formula": "ZrPd5Ge", "space_group": "P4/mmm", "share_of_atoms": 0.467, "formation_energy_eV_per_atom": -0.714, "structure_is_from": "Alexandria"}], "energy_above_that_mixture_meV_per_atom": -147}, "structure": {"cell": {"a": 6.722, "b": 3.973, "c": 11.549, "beta": 90.16}, "sites": [["Zr", "2e", 0.0285, 0.25, 0.2073], ["Zr", "2e", 0.5314, 0.25, 0.1223], ["Zr", "2e", 0.6615, 0.25, 0.4212], ["Pd", "2e", 0.0036, 0.25, 0.5904], ["Pd", "2e", 0.1428, 0.25, 0.9591], ["Pd", "2e", 0.6304, 0.25, 0.7052], ["Ge", "2e", 0.2482, 0.25, 0.4147], ["Ge", "2e", 0.2637, 0.25, 0.7497], ["Ge", "2e", 0.7522, 0.25, 0.9161]], "relaxed_in": "r²SCAN", "before_relaxation": {"source": "a calculated one from the Alexandria database", "space_group": "P2_1/m", "cell": {"a": 6.764, "b": 3.992, "c": 11.622, "beta": 90.19}, "sites": [["Zr", "2e", 0.029, 0.25, 0.2076], ["Zr", "2e", 0.5323, 0.25, 0.122], ["Zr", "2e", 0.6605, 0.25, 0.4206], ["Pd", "2e", 0.0037, 0.25, 0.5903], ["Pd", "2e", 0.1437, 0.25, 0.9595], ["Pd", "2e", 0.6301, 0.25, 0.7047], ["Ge", "2e", 0.2481, 0.25, 0.4152], ["Ge", "2e", 0.2634, 0.25, 0.75], ["Ge", "2e", 0.752, 0.25, 0.9155]]}}, "notes_on_the_results": {"notes": ["Another structure of this formula, one from the Materials Project in space group Pnma, lies 3 meV per atom below the crystal, which counts as a tie, and has nearly the same volume.", "The relaxed crystal is itself among the listed phases, one built by analogy with a form of HfPdGe.", "No lower state came from starting with parallel spins.", "It has no gap, as the valence and conduction bands overlap, by at least 0.49 eV."]}, "run_times": {"relaxation_and_ground_state": ["The learned potential PET-MAD, first guess at the structure, which DFT may not use (18 atoms): 9 s on 4 vCPUs (AMD EPYC).", "r²SCAN single point (18 atoms, 30 k-points, spin-polarised): 27 s on 4 vCPUs (Intel Xeon).", "r²SCAN single point, 4 runs (18 atoms): from 11 s (135 k-points, light settings) to 20 s (270 k-points) on 16 vCPUs (Intel Xeon), summing to 66 s.", "r²SCAN relaxation (18 atoms, 120 k-points, 5 steps): 18 s on 16 vCPUs (Intel Xeon).", "r²SCAN single point with band energies, 3 runs (18 atoms, 150 k-points): from 19 s (bands at 30 k-points) to 34 s (bands at 211 k-points) on 16 vCPUs (Intel Xeon), summing to 81 s.", "Together these used 46 vCPU-minutes."]}}